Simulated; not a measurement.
{"formula": "ScZrPd2", "space_group": "P4/mmm", "property": "magnetic ground state among collinear orders", "method": {"name": "r²SCAN", "program": "dft", "known_error": "On metals with no moment on V to Ni or in an f shell in our tests, it told rightly whether a magnet has a net moment or is an antiferromagnet in 4 of 7, gave moments to 7 of 18 that have no magnetic order, and made weak magnets' moments several times too large. Its competing phases and elements may have used any of our builds. Put on one zero, their energies agreed within 0.13 meV per atom in nine of ten, but about one magnetic run in fifty ended in another state."}, "notes": ["The moments are spins alone, and a site's is that within a sphere whose radius is about 0.4 of its atom's shortest bond."], "caution": "Some of these results are doubtful; see the notes after them.", "values": {"magnetic_order": "antiferromagnetic", "kind_of_order_is_decided_in_this_method": false, "net_moment_μB_per_formula_unit": 0.0, "site_moments_μB": {"Zr": [0.35, -0.35], "Pd": [0.03, -0.03]}, "list_of_orders": [{"order": "the ground state's order (spins opposed in none of the Zr–Zr pairs at 3.24 Å and all at 6.94 Å)", "energy_meV_per_magnetic_atom": -0.7}, {"order": "spins opposed in none of the Zr–Zr pairs at 3.24 Å and half at 6.94 Å", "energy_meV_per_magnetic_atom": 0.0}, {"order": "parallel spins", "energy_meV_per_magnetic_atom": 0}, {"order": "spins opposed in half of the Zr–Zr pairs at 3.24 Å and none at 6.94 Å (0.2 μB on Zr)", "energy_meV_per_magnetic_atom": 6.5}]}, "structure": {"cell": {"a": 3.238, "c": 6.939}, "sites": [["Sc", "1a", 0, 0, 0], ["Zr", "1b", 0, 0, 0.5], ["Pd", "2h", 0.5, 0.5, 0.2363]], "relaxed_in": "r²SCAN", "starting_structure": "a calculated one from the Alexandria database"}, "ground_state": {"method": "r²SCAN", "program": "dft", "energy_above_hull_meV_per_atom": 57}, "notes_on_the_results": {"notes": ["By their coarse meshes of k-points, the list's energies can be several meV off.", "The magnetic order is undecided, since the lowest states are too close to rank with confidence. One of them has a net moment of 0.6 μB per formula unit, and the values are for another. Spins are parallel out to 6.48 Å, and opposed in all of the Zr–Zr pairs at 6.94 Å and in none at 7.24 Å. The spins form alternating (001) layers, 6.9 Å apart. DFT often gives a metal weak moments that the real one lacks, so this one's may not be real.", "This is the lowest state found from nine collinear starts. The list's distances and energies, per Zr, are from rougher runs with fewer k-points, on the structure relaxed from parallel spins. With the full k-points, and relaxed only where that promised a gain, this state lies 2.0 meV per Zr below parallel spins. Relaxing this order promised next to no gain, so its structure is the one to which the parallel start relaxed. The list leaves out the state without moments, which lies at +14.2."]}}